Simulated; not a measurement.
{"subject": "Diffusion of one Ru adatom on Co(0001) with a quarter monolayer of S", "series": ["Adatoms on Co(0001) with a quarter monolayer of S, in which the adatom changes", "Ru adatoms on Co(0001), with a quarter monolayer of an adsorbate, in which the adsorbate changes"], "substrate": "The cell has Co₆₄S₄ and one adatom, in 10.06 × 10.06 Å at 60°, and is 23.6 Å high. It was cut from the hcp crystal (a = 2.516 Å in RPBE, and r²SCAN+rVV10's c/a of 1.626), with close-packed rows along x, and its lowest 32 atoms are held. The added element's arrangement is a chosen model, p(2×2) and begun in the hcp hollows, and wasn't compared with others, such as mixed, clustered or misfitted ones. In RPBE the slab's moments of over 0.3 μB are all parallel. The clean slab was relaxed in each semilocal method, also from one random shake, which found nothing lower by over 0.02 eV. No other reconstruction was tried, whatever the real face does.", "method": {"RPBE": "Plane-wave PAW in the DFT code, with a cutoff of 420 eV (the middle of a smooth one), 3 × 3 k-points centred on Γ, Gaussian smearing of 0.15 eV extrapolated to zero, and a dipole correction. Spin is collinear, with a free moment. Each site and saddle is converged to 0.03 eV/Å on DFT's own forces, and each saddle's DFT curvature along its path is negative or nearly zero, unless a doubt says otherwise. Forces had an SCF tolerance of 1e-6 eV an atom, which is looser than the default. Each energy had the default, and the program's search for lower electronic states. In a magnetic slab that search keeps the order of the slab's moments.", "r²SCAN+rVV10": "Converged in the same way at its own lattice constant (-2.1%), with a cutoff of 510 eV. Its points began at RPBE's, and it had no search of its own for other sites or paths.", "search": "The learned potential PET-OMat-S v1.0.0, corrected to this case's 32 RPBE points, proposed the structures. From 9 unlike places it found 4 sites and traced 10 paths between sites. Exchange with the surface's atoms isn't covered. Every energy here is DFT's, but which sites a saddle joins, and the stability of each point in other directions, rest on that corrected potential.", "left_out": "The energies have no zero-point or thermal part, and no spin–orbit coupling. The cell is neutral, and the surface has no defects but those named."}, "known_errors": ["No measurement on a strained, capped, alloyed or partly covered metal was compared. Against 87 measured barriers on flat faces, mostly of metals, r²SCAN+rVV10's median error is 26% (0.08 eV), more often too high than too low, which misses our mark of 20%. Between cases that share an adatom or a substrate and differ by over 0.1 eV, it has the right order in 169 of 186 pairs, with a mean error of 47% of the mean difference. The measurements have errors too, and those of different laboratories sometimes differ severalfold. On the 67 that all three have, the median errors are 25% in r²SCAN+rVV10, 26% in PBEsol and 19% in RPBE.", "Against 26 measured adsorption energies of metal atoms, nearly all on metals, r²SCAN+rVV10's median error is 26% (0.53 eV; always guessing the measured median gives 15%), and it binds too strongly in 21. That misses our mark of 10%.", "A harder search from other starts, begun on another potential, was made for 24 random cases of this sort. It changed none of 31 barriers by over 0.03 eV, and 2 more had a value in only one of the searches. Rearranged structures are only met by chance, and it met one over 0.1 eV below the usual search's lowest in 1 of those cases. In one its lowest site was 1.6 eV (20%) higher.", "In 15 random cases on flat metals, two more layers with a finer k-mesh and more vacuum changed barriers by a mean of 0.01 eV (2% of their mean size) and at most 0.03 eV, and adsorption energies by a mean of 0.04 eV (1% or less of their mean size) and at most 0.14 eV. In 1 case the larger cell gave no barrier. In one more the two cells' lowest sites were unlike structures, 2.8 eV apart.", "In 11 random cases on flat metals, a wider cell changed barriers by a mean of 0.01 eV (3% of their mean size) and at most 0.07 eV, and adsorption energies by a mean of 0.04 eV (1% of their mean size) and at most 0.11 eV. In one more the two cells' lowest sites were unlike structures, 1.1 eV apart."], "meanings": "An adsorption energy is from the clean slab and the free atom, and is negative where the atom binds. A barrier for hopping is the highest saddle on the lowest route that was found from the adatom's lowest site to a copy of it, less that site's energy. A structure counts as rearranged, and not as a site, if an atom of the slab has left its place, or if the adatom lies over 2 Å below where it would touch the slab from above (by covalent radii). The capping S isn't counted in that height, so a site may lie between the caps or under them. At a site the S may have moved to the next hollow, but not off the slab.", "energies_eV": {"barrier for hopping, in the easiest direction": {"RPBE": 0.728, "r²SCAN+rVV10": 0.703}, "adsorption energy": {"RPBE": -4.716, "r²SCAN+rVV10": -5.658}}, "rates_per_second": {"about": "At 25, 100, 250 and 400 °C, for crossing one copy of that saddle from the site that its barrier counts from, by transition-state theory with no tunnelling or recrossing. Every method takes RPBE's prefactors, which treat the adatom alone, on a held slab, as a quantum harmonic oscillator. The prefactors haven't been checked against measurements, and an error of 0.1 eV in a barrier changes a rate 49-fold at 25 °C and 5.6-fold at 400 °C.", "hopping, in the easiest direction": {"prefactor": "4.9e12, 4.9e12, 4.8e12, 4.8e12 (from vibrations of 3.1, 4.8 and 5.4 THz at the site, and 3.2 and 5.3 THz across the saddle)", "RPBE": "2.4e0, 7.2e2, 4.7e5, 1.7e7", "r²SCAN+rVV10": "6.5e0, 1.6e3, 8.2e5, 2.6e7"}}, "routes_in_RPBE": {"barrier for hopping, in the easiest direction": "Routes of this height span the whole plane. On the corrected potential one of them has 3 moves, of 0.2, 1.8 and 3.1 Å, and advances by (5.0, 0.0) Å. A move of under 0.3 Å is the surface's own rearrangement, such as a dimer's flip."}, "sites_and_saddles_in_RPBE": {"lowest site": {"place": "0.2 Å from an hcp hollow (above an atom of the second layer)", "nearest_neighbours_A": "1 Co at 2.34, 1 S at 2.39, 1 S at 2.40, 2 Co at 2.47", "height_over_the_clean_slab's_outermost_atom_A": 0.24, "most_displaced_atom_of_the_slab": "S, by 0.20 Å", "adatom's_Bader_charge_e": 0.26, "adatom's_Hirshfeld_moment_muB_along_the_top_layer's": 1.58, "change_in_the_work_function_eV": -0.4, "atoms_around_the_adatom_A": "Ru 0.00 0.00 0.00; Co 0.00 1.30 -1.95; S 2.38 -0.22 -0.09; S -2.38 -0.22 -0.09; Co 1.24 -1.02 -1.87; Co -1.24 -1.02 -1.87; Co 2.49 1.26 -1.80; Co -2.50 1.26 -1.80; Co 0.00 -3.12 -1.84; Co 0.00 -0.23 -3.86; Co 1.29 3.40 -1.85; Co -1.29 3.40 -1.85"}, "saddle of the hop": {"energy_over_the_lowest_site_eV": 0.728, "place": "0.3 Å from an fcc hollow (above no atom of the second layer)", "nearest_neighbours_A": "1 Co at 2.38, 1 S at 2.46, 1 Co at 2.46, 1 Co at 2.47", "height_over_the_clean_slab's_outermost_atom_A": 0.32, "most_displaced_atom_of_the_slab": "S, by 0.20 Å", "adatom's_Bader_charge_e": 0.29, "adatom's_Hirshfeld_moment_muB_along_the_top_layer's": 2.2, "change_in_the_work_function_eV": -0.53, "adatom's_rough_share_of_the_motion_along_the_path": 0.8, "atoms_around_the_adatom_A": "Ru 0.00 0.00 0.00; Co 1.01 0.60 -2.07; S 2.11 1.24 -0.22; Co -0.25 -1.55 -1.89; Co -1.48 0.59 -1.89; S -0.27 -3.04 -0.25; S -2.79 1.31 -0.25; Co 2.26 -1.58 -1.98; Co -0.26 2.77 -1.99; Co -2.77 -1.58 -1.99; Co 3.54 0.58 -1.90; Co 2.25 2.80 -1.90; Co 1.00 -0.87 -3.96; Co -0.27 1.33 -3.96"}, "other site 1": {"energy_over_the_lowest_site_eV": 0.188, "nearest_neighbours_A": "1 Co at 2.38, 2 S at 2.40, 1 S at 2.44, 2 Co at 2.56", "height_over_the_clean_slab's_outermost_atom_A": 0.31, "most_displaced_atom_of_the_slab": "S, by 1.54 Å, with its neighbours 2 Co at 2.25, 1 Co at 2.30, 1 Ru at 2.44 Å", "adatom's_Bader_charge_e": 0.38, "adatom's_Hirshfeld_moment_muB_along_the_top_layer's": 1.07, "change_in_the_work_function_eV": -0.44, "atoms_around_the_adatom_A": "Ru 0.00 0.00 0.00; Co -0.96 -0.56 -2.11; S -0.84 2.24 -0.14; S 1.52 -1.85 -0.14; S -2.11 -1.22 -0.22; Co 0.41 1.65 -1.91; Co 1.63 -0.47 -1.91; Co 0.34 -2.73 -1.89; Co -2.19 1.66 -1.89; Co 2.84 1.64 -1.91; Co -2.19 -2.72 -1.89; Co -3.45 -0.53 -1.89; Co 0.35 0.20 -3.95"}, "other site 2": {"energy_over_the_lowest_site_eV": 0.804, "place": "an fcc hollow (above no atom of the second layer)", "nearest_neighbours_A": "3 S at 2.46, 3 Co at 2.52", "height_over_the_clean_slab's_outermost_atom_A": 0.33, "most_displaced_atom_of_the_slab": "S, by 0.47 Å", "adatom's_Bader_charge_e": 0.38, "adatom's_Hirshfeld_moment_muB_along_the_top_layer's": -0.45, "change_in_the_work_function_eV": -0.49, "atoms_around_the_adatom_A": "Ru 0.00 0.00 0.00; S 0.00 -2.45 -0.21; S -2.12 1.23 -0.21; S 2.12 1.23 -0.21; Co 0.00 -1.40 -2.09; Co -1.21 0.70 -2.09; Co 1.21 0.70 -2.09; Co 2.51 -1.45 -1.99; Co -2.51 -1.45 -2.00; Co 0.00 2.90 -2.00"}}, "clean_surface": {"work_function_eV": {"RPBE": 5.25, "r²SCAN+rVV10": 5.56}, "largest_Hirshfeld_moment_of_an_atom_muB": {"RPBE": 1.84, "r²SCAN+rVV10": 1.92}}, "free_atom": {"moment_muB": {"RPBE": 4.0, "r²SCAN+rVV10": 4.0}}, "run_times": ["r²SCAN+rVV10 relaxation of a bulk metal in the DFT code (2 atoms): 14 s on 8 vCPUs (AMD EPYC).", "r²SCAN+rVV10 relaxation of a clean slab (68 atoms): 347 s on 16 vCPUs (AMD EPYC).", "RPBE relaxation of a bulk metal in the DFT code (2 atoms): 13 s on 8 vCPUs (AMD EPYC).", "RPBE relaxation of a clean slab, 2 runs (68 atoms): 38 to 259 s each on 16 vCPUs (AMD EPYC).", "search for sites and paths on the learned potential PET-OMat-S v1.0.0 (69 atoms): 146 s on 8 vCPUs (AMD EPYC).", "RPBE single points that steer the search in the DFT code, 8 runs (69 atoms): 72 to 527 s each on 16 vCPUs (AMD EPYC, Intel Xeon, Intel Xeon 6975P-C).", "search for sites and paths on the learned potential PET-OMat-S v1.0.0, corrected to the DFT points so far, 4 runs (69 atoms): 165 to 479 s each on 8 vCPUs (AMD EPYC).", "RPBE points that settle a minimum, and its search for lower states, in the DFT code, 3 runs (69 atoms): 457 to 767 s each on 16 vCPUs (AMD EPYC, Intel Xeon).", "RPBE points that settle a saddle, and its search for lower states, in the DFT code, 2 runs (69 atoms): 362 to 477 s each on 16 vCPUs (AMD EPYC).", "RPBE single point of a clean slab, with the search for lower states, in the DFT code (68 atoms): 495 s on 16 vCPUs (Intel Xeon).", "RPBE states of a free atom in the DFT code (1 atoms): 16 s on 8 vCPUs (AMD EPYC).", "RPBE single points for the adatom's vibrations in the DFT code, 2 runs (69 atoms): 277 to 291 s each on 16 vCPUs (AMD EPYC).", "r²SCAN+rVV10 single point of a clean slab, with the search for lower states, in the DFT code (68 atoms): 328 s on 16 vCPUs (AMD EPYC).", "r²SCAN+rVV10 states of a free atom in the DFT code (1 atoms): 43 s on 8 vCPUs (AMD EPYC).", "r²SCAN+rVV10 points that settle a minimum, and its search for lower states, in the DFT code, 2 runs (69 atoms): 588 to 753 s each on 16 vCPUs (AMD EPYC, Intel Xeon).", "r²SCAN+rVV10 points that settle a saddle, and its search for lower states, in the DFT code (69 atoms): 1,172 s on 16 vCPUs (Intel Xeon)."]}